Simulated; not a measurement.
{"formula": "Ca2ScNi3As4", "space_group": "P-4m2", "property": "plasma frequency and Fermi velocity", "method": {"name": "r²SCAN", "program": "The DFT code and BoltzTraP2 26.3.1", "known_error": "In our tests on 28 metals, its plasma frequencies missed the measured ones by 13% in the median and were mostly too high, most of all in the magnets Fe and FeSn, at 1.7 and 2.6 times the measured."}, "notes": ["BoltzTraP2 interpolated the bands from 1887 irreducible k-points. The sums over the Fermi surface are at 300 K, without spin–orbit coupling. The plasma frequency is Drude's, unscreened. All electrons are taken to have one mean free path λ, which isn't calculated. Correlations that make electrons heavier are left out."], "structure": {"cell": {"a": 4.17, "c": 10.203}, "sites": [["Ca", "2g", 0, 0.5, 0.2717], ["Sc", "1a", 0, 0, 0], ["Ni", "1b", 0.5, 0.5, 0], ["Ni", "2g", 0, 0.5, 0.6099], ["As", "1c", 0.5, 0.5, 0.5], ["As", "1d", 0, 0, 0.5], ["As", "2g", 0, 0.5, 0.8464]], "relaxed_in": "r²SCAN", "starting_structure": "a calculated one from the Alexandria database"}, "values": {"plasma_frequency_eV": 2.75, "rms_fermi_velocity_1e5_m_per_s": 3.64, "resistivity_times_mean_free_path_1e-16_ohm_m2": 27.8, "lowest_plasma_frequency_eV": 1.14, "highest_plasma_frequency_eV": 3.27, "resistivity_times_mean_free_path_along_best_axis_1e-16_ohm_m2": 20.5, "resistivity_times_mean_free_path_along_worst_axis_1e-16_ohm_m2": 95.8}, "ground_state": {"method": "r²SCAN", "program": "dft", "energy_above_hull_meV_per_atom": 98, "magnetic_order": "none"}, "notes_on_the_results": {"notes": ["The plasma frequency is 3.27 eV in the ab plane and 1.14 along c, with a root mean square of 2.75. On their own k-mesh, these sums have 0.39 states per eV and atom at the Fermi level.", "The resistivity times λ is 20.5 × 10⁻¹⁶ Ω m² in the ab plane and 95.8 along c, with a harmonic mean of 27.8."]}, "run_times": {"this_property": ["r²SCAN single point with band energies (10 atoms, 256 k-points, bands at 50 k-points): 31 s on 4 vCPUs (AMD EPYC).", "r²SCAN single point with band energies, 9 runs (10 atoms, 256 k-points): from 13 s (bands at 126 k-points) to 42 s (bands at 944 k-points) on 16 vCPUs (AMD EPYC), summing to 4.2 min.", "BoltzTraP2, band interpolation and Boltzmann transport, 5 runs (10 atoms, 6 bands): from 4 s (50 irreducible k-points) to 26 s (1,887 irreducible k-points) on 4 vCPUs (Intel Xeon), summing to 43 s.", "Together these used 73 vCPU-minutes."]}}